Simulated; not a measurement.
{"formula": "Cu2SnS3", "space_group": "Cc", "property": "the band gap in LAK, TASK, mTASK or HLE17, semilocal stand-ins for a hybrid", "method": {"name": "a meta-GGA made for gaps, starting from the crystal as relaxed in r²SCAN", "program": "VASP 6.6.1", "settings": {"functional": "HLE17"}, "run_in": "HLE17", "in_general": "Each meta-GGA is self-consistent on the ground state's structure and magnetic order, without spin–orbit coupling. In our tests against measured gaps, mean errors for s–p semiconductors and wide-gap insulators were: TASK +0.1 and −0.5 eV, mTASK +0.4 and +0.5, LAK −0.2 and −2.4, HLE17 −0.3 and −1.7, and r²SCAN −0.6 and −2.5. All were low for oxides with empty d shells, and TASK averaged −0.7 in oxides and fluorides. VASP gives the levels, and our own scripts find the band edges. Any check in GPAW calls Libxc through a wrapper of our own for LAK and HLE17, and makes some of its PAW files afresh.", "caveats": ["HLE17's authors scaled its exchange and correlation empirically, partly to match semiconductors' measured band gaps, and this crystal may have been among those used."]}, "values": {"band_gap_in_HLE17_in_eV": 0, "excess_of_the_least_direct_gap_over_the_band_gap_in_HLE17_in_eV": null}, "structure": {"cell": {"a": 6.642, "b": 11.502, "c": 6.665, "beta": 109.64}, "sites": [["Cu", "4a", 0, 0.0819, 0], ["Cu", "4a", 0.0098, 0.2477, 0.4995], ["Sn", "4a", 0.0211, 0.4072, 0.0168], ["S", "4a", 0.371, 0.0904, 0.1171], ["S", "4a", 0.3756, 0.2606, 0.6352], ["S", "4a", 0.4062, 0.4155, 0.1353]], "relaxed_in": "r²SCAN", "starting_structure": "a measured one from the Crystallography Open Database"}, "notes_on_the_results": {"notes": ["Band gap in HLE17, by VASP, on the structure that r²SCAN gave: none, or under 0.05 eV, as the valence and conduction bands touch or nearly do. The valence bands' top is at a point near k = (0.01, 0.14, −0.01), and the conduction bands' bottom at Γ. It was run without spin, as the ground state has no moments, so a gap that needs moments, as a Mott insulator's does, would be missed. Here k is in the reciprocal axes of the conventional cell.", "Band gap in r²SCAN itself, by our DFT code in the ground state: none, or under 0.05 eV, as the valence and conduction bands touch or nearly do. The valence bands' top is at a point near k = (0, 0.15, 0), and the conduction bands' bottom at Γ."]}, "run_times": {"this_calculation": ["VASP, HLE17 ground state and band-edge search (12 atoms, 96 k-points): 23 min on 16 vCPUs (AMD EPYC)."]}}